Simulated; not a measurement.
{"formula": "CaSe", "space_group": "Fm-3m", "property": "relaxed structure and ground state", "method": {"name": "r²SCAN+D4", "program": "dft", "in_general": "The crystal is relaxed with density functional theory in a plane-wave PAW code, using r²SCAN+D4, with spin. That is r²SCAN, a meta-GGA functional, with the D4 correction for dispersion forces. DFT starts from a learned potential's guess (PET-MAD or PET-OMat) where that lies near the starting structure, and from the starting structure too where the guess goes far. A few collinear magnetic orders are tried wherever a moment survives, and the relaxation keeps the starting symmetry unless such an order lowers it. All this is at 0 K, for perfectly ordered crystals, without zero-point energy, spin–orbit coupling or a Hubbard U. D4 adds an attraction between pairs of atoms, whose strength goes by their elements, their numbers of neighbours and their estimated charges, and a term for triples. For many elements the pairs' strength can change abruptly with the number of neighbours, which put steps of up to 40 meV per atom in the energies of their measured crystals as we scaled the cells. Such steps turned up with Be, Na, Mg, K, Ca, Cr, Mn, Fe, Co, Ni, Rb, Sr, Tc, Ru, Pd, In, Sn, Cs, Ba, Eu, Re, Os, Tl and Pb, though seldom with some of them. Smaller ones, of up to about 7 meV per atom, also turned up with some of the other elements, most often Mo and W."}, "notes": ["The dispersion term of r²SCAN+D4 can change abruptly with an atom's number of neighbours. As we scaled measured crystals' cells, this put steps of up to 25 meV per atom in the energies of some with Ca. We didn't check this crystal or its elements' references for such a step. One could make its cell and energy wrong."], "values": {"volume_Å3_per_atom": 25.89, "density_g_per_cm3": 3.82, "formation_energy_eV_per_atom": -2.319, "band_gap_eV": 2.5, "least_direct_gap_eV": 3.45, "magnetic_order": "none"}, "structure": {"cell": {"a": 5.917}, "sites": [["Ca", "4a", 0, 0, 0], ["Se", "4b", 0.5, 0.5, 0.5]], "relaxed_in": "r²SCAN+D4", "starting_structure": "a measured one from the Crystallography Open Database", "before_relaxation": {"space_group": "Fm-3m", "cell": {"a": 5.91}, "sites": [["Ca", "4a", 0, 0, 0], ["Se", "4b", 0.5, 0.5, 0.5]]}}, "measured": ["Measured at an unlisted temperature: a = 5.910 Å (Wyckoff, Crystal Structures, volume 1, 1963; COD 9008607). That cell is probably in the old kX units, and so may be 0.2% too short. The relaxed volume is 0.4% larger."], "notes_on_the_results": {"notes": ["Relaxed CaSe: space group Fm-3m, 2 atoms in the primitive cell, 25.89 Å³ per atom, 3.82 g/cm³", "Neighbours: Ca has 6 Se at 2.96 Å [CaSe₆ octahedron]. Se has 6 Ca at 2.96 Å.", "Formation energy: −2.319 eV per atom, from fcc Ca (space group Fm-3m) and trigonal Se (space group P3_121).", "Magnetism: no moments survive from a start with parallel spins.", "Band gap (r²SCAN+D4): 2.50 eV, indirect, from Γ to X. The least direct gap is 3.45 eV, at X."]}, "run_times": {"this_calculation": ["The learned potential PET-MAD, first guess at the structure, which DFT may not use (2 atoms): 12 s on 4 vCPUs (Intel Xeon).", "r²SCAN+D4 single point, 2 runs (2 atoms): 1 s (9×9×9 k-mesh) and 3 s (6×6×6 k-mesh, spin-polarised) on 4 vCPUs (Intel Xeon).", "r²SCAN+D4 relaxation (2 atoms, 6×6×6 k-mesh, 4 steps): 3 s on 4 vCPUs (Intel Xeon).", "r²SCAN+D4 single point with band energies, 2 runs (2 atoms, 6×6×6 k-mesh): 1 s (bands at 6 k-points) and 2 s (bands at 46 k-points) on 4 vCPUs (Intel Xeon).", "Together these used 88 vCPU-seconds."]}}